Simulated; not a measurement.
{"film": "Mo", "face": "Mo(110)", "precursor": "MoF6", "co_reactants": ["Zn(C2H5)2"], "about": "A calculated cycle of thermal atomic layer deposition (ALD), in growth on one face of the film itself, so it says nothing of nucleation on another material. Its values are calculated, and use a measurement only where they say so. The precursor and the process may never have been tried, and volatility wasn't calculated. * marks an adsorbed species, (g) a gas and (s) a solid. Formulas show which atoms are joined, and no multiple bonds.", "caveat": "In rev-vdW-DF2's tests of this slab with Cl, CO and an adatom, a finer k-mesh than the energies' moved an energy of adsorption by up to 0.03 eV (1.5%), a wider cell (where the site was the same) by 0.02 eV (0.8%), and more held layers by 0.02 eV (0.9%), where the percentages are of those energies' mean size.", "series": ["Thermal ALD on Mo(110) with Zn(C2H5)2, in which the metal's precursor changes", "Thermal ALD on Mo(110) from MoF6, in which the co-reactant changes", "Thermal ALD from MoF6 and Zn(C2H5)2, in which the film or its face changes"], "conditions": "MoF6 at 10 Pa for 2 s, then Zn(C2H5)2 at 100 Pa for 10 s, each followed by 5 s in vacuum.", "method": {"slab": "The slab was cut from the crystal at rev-vdW-DF2's lattice (a = 3.149 Å), and is 6.7 Å thick, with its lowest 50% of atoms held.", "dft": "Plane-wave PAW DFT in our DFT code. Each adsorbed fragment and each step was calculated alone on a slab about 11 to 14 Å wide. Learned potentials proposed poses and paths, and rev-vdW-DF2 gave the structures and the adsorbates' harmonic vibrations. r²SCAN+rVV10, optB88-vdW and RPBE are single points on those. optB88-vdW is close kin to rev-vdW-DF2, so their agreement shows little. RPBE has no dispersion, and can leave a molecule unbound on those structures, which acts as a false barrier to its landing, so its kinetics means little for bulky precursors.", "network": "The steps were listed by rule: the loss of each ligand, the scissions of small fragments, chosen transfers of H and of ligands, and the ways to volatile products. A step outside that list may be faster. A metal complex or silane that any of our cycles doses is taken only in the pose in which it lands, even where a step makes it on the face. Some have a form that is lower by 0.2 to about 2 eV, so such a step can be far too slow. No step here joins C* to C2*, which can matter. The co-reactant by itself runs on all this cycle's steps, which depend on the precursor's ligands, so its own deposit, and whether growth counts as self-limited, can differ greatly between cycles on one face.", "rates": "Harmonic transition-state theory, on the adsorbates' own modes less a saddle's lowest, with those under 50 cm⁻¹ raised to that, and ideal gases with their full entropy. There's no tunnelling, and equivalent paths count once. Diffusion and a molecule's landing in its adsorbed state are assumed to have no barrier. An atom joins or leaves a solid, with no barrier, as a bare adatom. On a flat face a lone one usually lies well above the solid, so the last ligand may leave more easily at a real step or island. A metal atom can also do so with one of the face's O, as at a kink, and in a further run with one halogen. Either can give etching, which may or may not be real. Where DFT's layers of a compound film's own elements, or of Al or Zn, gather into islands, atoms also pass straight between those and the solids, which can speed etching as well as growth, though a step's values are a lone adatom's. Other atoms first have to leave theirs.", "simulation": "Our own mean-field rate equations, with 15 sites a nm² and nothing fitted to measurements, ran from the clean face for up to 100 cycles. Residues can go on building up for thousands, so even a growth that isn't marked as still changing may later fall, or stop. By-products never return, one with a metal, Si or B but no C or H leaves no faster than its vapour pressure in that functional allows (where it isn't also a reactant, and the calculated solids and 100 Pa of O2 can make it up; RPBE's is often many powers of ten above the others', and can give false etching), and the face keeps its structure. In a cycle, residues stay on top and block the face, and a solid that their chemical potentials favour is only noted. The precursor was also run by itself, on the steps that all its cycles on this face share, and once more with its metal's carbides, nitrides, oxides and phosphides free to grow and one atomic layer of the film within reach. Any carbon of its own can also become graphite, with no barrier, in a third such run, and in no other. In those three its own O, and its N except on a nitride, are crowded as its other fragments are. No other solid has a surface of its own, so the model can miss the growth of an oxide that ends a real window. The cycles ended sooner only where they repeated exactly, or were very slow to integrate. Any others are marked as still changing if their deposit varied by over 5% plus 0.005 atoms a nm² in the last 30, unless they swing. A swing's mean can depend on the time steps. Bare foreign adatoms that are under 1e-20 a site name no solid, unless the face also holds islands of them, or bare carbon chains.", "crowding": "A fragment's binding weakens as in DFT's layers of it, or of one with the same two or more atoms other than H, and steeply beyond the densest, which a small cell can make too sharp for a large ligand. Any other, and NH3, is raised by the layer's spreading pressure times its van der Waals footprint, and if it's volatile by at most its binding. Any attraction in DFT's layers is left out, unless single atoms gather into islands. A gas with a calculated vapour pressure counts as volatile above 1e-4 Pa, a sharp switch that can itself start or stop the growth. Only this cycle's own layers lend their curves, so another cycle on this face may crowd the same fragment differently. A molecule that may lie on top of the layer takes almost no room, so one that evaporates slowly can pile up past a layer. A metal complex's saddle is raised as its reactants are, and any other by the mean of its two sides. There are no hydrogen bonds between unlike species, so NH3 and H2O are hindered too much. In 5678 of our rev-vdW-DF2 calculations of a fragment or a saddle in a layer of another, made after this rule was chosen, the mean rise was 0.52 eV, and 0.80 eV by this rule, whose mean error was 0.50 eV (77% of the rises' mean size). 40% of those layers were of O, CO, Cl or F, and 75% on pure metals. A full layer can jam, since a step's products need their whole size in it, which can give a false lack of growth. Growth can be very sensitive to those sizes: making one residue 7% smaller cut one cycle's a hundredfold, and giving fragments that differ only in H their own sizes, in place of one, moved some onsets by over 200 K, in several functionals alike. The model also assumes that H crowds only H, that bare metal atoms crowd only each other, that a co-reactant's own O, N, halogen, Si, B, Al or Zn species crowd only each other (but for O beside a halide or oxide precursor), and that all the rest crowd each other. In DFT's layers those groups do crowd each other. The assumption stands in for a real layer's defects and for reactions on top of it, so the groups' amounts can add up to more than a real face holds. One further run has a single group."}, "checks_against_measurements": ["This model missed our pass mark against published processes (70% of each outcome right, and temperatures within 50 K, better than guessing their median and 75% in order). So did an earlier version, whose cases guided its changes. It ran at its own doses, on flat faces, and is fitted to no case, but wasn't built blind to any. Growth counted, self-limited or not, at any temperature that the paper tried, unless one foreign solid stayed favoured. The figures are rev-vdW-DF2's. Its new cases are too few for a pass. Of 6 processes that grew the metal, it grew it in 3, but all of those are just old cases with one more dose. In 6 that grew an oxide or a nitride, it grew no metal, but nothing else either. For 7 precursors, its temperatures of decomposition were a mean 219 K from the published ones (42% of the absolute temperature; +162 K with its sign), or 120 K (23%; +40 K) if their carbon can become graphite, against 85 K for guessing their median. Many of the published ones are only upper bounds, and one is disputed. On the old cases, which are no test of the changes, it grew the metal in 19 of the 24 that did (RPBE in 4, and rev-vdW-DF2 in 2 if every adsorbate crowds every other), and wrongly in 3 of the 11 that didn't. It was off by 78 K (16%; +58 K) in 18 lowest reported temperatures of growth, against 47 K for guessing, and by 267 K (50%; +255 K) in 8 of decomposition, or 126 K (24%; +37 K) with graphite, against 86 K. Temperatures outside 50 to 650 °C count as those ends, and without graphite 9 of the 15 precursors didn't decompose below 650 °C. Most of the processes that grew the metal burn the ligands of Ru, Rh or Ir, and none confirms the model's growth from a chloride, or of a silicide or an aluminide.", "Against the tabulated enthalpies of 26 whole reactions of 12 precursors (halides, carbonyls and RuO₄), for each molecule of precursor, the mean absolute error was 1.57 eV (47% of the mean size) in rev-vdW-DF2, 1.59 (47%) in r²SCAN+rVV10, 1.94 (57%) in optB88-vdW and 1.76 (52%) in RPBE. Every one was too far uphill in every method, so the methods' spread doesn't show this error. VASP repeated three of them in all but RPBE, and was a further 0.05 to 0.36 eV uphill (2% to 13% of the error). In rev-vdW-DF2, 93 differences between them of over 0.3 eV (5.1 on average) were 15% off, and 95% had the right sign. So rev-vdW-DF2 missed our pass mark (0.5 eV and 15%). For 3 that burn two precursors' ligands, the mean absolute error was 5.53 eV (8.9% of the mean size) in rev-vdW-DF2, 4.46 (7.1%) in r²SCAN+rVV10, 5.67 (9.1%) in optB88-vdW and 4.88 (7.8%) in RPBE. So rev-vdW-DF2 missed our pass mark (the same).", "Against 15 barriers of small molecules on Ru, Rh, Ir and NiAl, derived from measurements (three are those of functionals that match molecular beams, one of them RPBE), the mean absolute error was 0.41 eV (46% of the mean size) in rev-vdW-DF2, 0.50 (55%) in r²SCAN+rVV10, 0.35 (39%) in optB88-vdW and 0.16 (18%) in RPBE. On average rev-vdW-DF2 put the 7 from the gas 0.56 eV (77%) too low, the 5 splittings on the surface 0.29 eV (31%) too low and the 3 recombinations 0.28 eV (22%) too high. In rev-vdW-DF2, 29 differences between them of over 0.2 eV (0.87 on average) were 58% off, and 86% had the right sign. So rev-vdW-DF2 missed our pass mark (0.2 eV and 25%, with differences under 50% off and 85% right in sign). RPBE met it. Trends between faces are barely tested. No measured case had a halogen, a precursor or a large ligand, or was on Mo or a silicide.", "Against 9 binding energies of H, O and small molecules on Ru, Rh and Ir, derived from measurements, the mean absolute error was 0.33 eV (29% of the mean size) in rev-vdW-DF2, 0.49 (43%) in r²SCAN+rVV10, 0.33 (29%) in optB88-vdW and 0.29 (25%) in RPBE. In rev-vdW-DF2, all of them were too strong. RPBE's error is mostly that of NH₃ and two alkanes, which it binds too weakly or not at all. In rev-vdW-DF2, 7 differences between them of over 0.2 eV (0.61 on average) were 25% off, and 100% had the right sign. So rev-vdW-DF2 missed our pass mark (0.2 eV and 25%, with differences under 50% off and 85% right in sign). Trends between faces are barely tested. No measured case had a halogen, a precursor or a large ligand, or was on Mo or a compound."], "this_network": {"fragments": 41, "steps": {"with a saddle": 47, "with no saddle on their lowest proposed path": 3, "with an estimated top": 11, "dropped, since a fragment of theirs falls apart by itself": 1, "left out for want of a value": 2}, "layers": 9, "left_out": ["Zn(C2H5)* + MoF6* → Zn(C2H5)F* + MoF5*", "MoF6* + H* → MoF5* + HF*"]}, "how_steps_are_given": "Each functional's list is the reaction energy and the barrier (electronic, in eV), and log10 of the rate constant per second at 200, 300 and 400 °C. All are for the bare face, and count from reactants that lie apart, so crowding changes them. A rate is the constant times each reactant's coverage, and a landing's is for one site at its dose's pressure. The bonds and the prefactor are rev-vdW-DF2's, and the prefactor goes with the electronic barrier at 300 °C. The lists of fastest steps rank only scissions, chosen transfers and desorption, and not additions or most other reverse steps, which may be faster.", "cycle": {"simulation": "rev-vdW-DF2's at 400 °C", "outcome": "no growth of Mo, with solid C favoured", "route": "A closed route for one unit of film, which doesn't run at any useful rate. It's pieced together from the commonest steps in any of that simulation's cycles, with a preference for taking up a co-reactant and for ordinary by-products.", "net": {"reaction": "MoF6(g) + 6 Zn(C2H5)2(g) → Mo(s) + 6 Zn(C2H5)F(g) + 6 C2H4(g) + 3 H2(g)", "electronic energy, and free energy at 200, 300 and 400 °C with each gas at 1 bar, in eV": {"rev-vdW-DF2": [3.68, -2.54, -3.65, -4.75], "r²SCAN+rVV10": [4.52, -1.71, -2.82, -3.92], "optB88-vdW": [3.66, -2.57, -3.68, -4.78], "RPBE": [3.03, -3.19, -4.3, -5.41]}, "agreement": "The functionals agree on the sign at 300 °C, where they differ by up to 1.48 eV, or 41% of its mean size.", "by_other_methods": {"about": "Enthalpy at 298 K, partly from measurement. The gases and the solid's free atoms are in each method, in Gaussians, with rev-vdW-DF2's vibrations. The atoms condense by their elements' measured enthalpies of sublimation (CRC Handbook, 2000), and a compound forms from its elements in rev-vdW-DF2. It has no spin–orbit coupling, whose lowering of a heavy atom would put deposition further downhill. No rate or simulation uses it. Against the tabulated enthalpies of 12 reductions of gaseous halides and oxides by H₂, the mean absolute error was 0.46 eV (20% of the mean size) in ωB97M-V, 0.55 (23%) in ωB97M(2) and 0.35 (15%) in CCSD(T). So ωB97M-V missed our pass mark (0.5 eV and 15%). On the 26 reactions by which the slabs' methods were checked, the mean absolute error was 0.72 eV (21% of the mean size) in ωB97M-V, 0.85 (25%) in ωB97M(2) and 0.32 (9.4%) in CCSD(T). On the 3 that burn ligands, the mean absolute error was 1.68 eV (2.7% of the mean size) in ωB97M-V, 1.68 (2.7%) in ωB97M(2) and 0.32 (2.1%) in CCSD(T) (on the 1 that gave a value). No scored case had Rh or Ir.", "enthalpy_at_25_°C_eV": {"CCSD(T)": 0.91, "ωB97M-V": 1.08, "ωB97M(2)": 1.63}}}, "doses": [{"dose": "MoF6", "sum": "MoF6(g) → Mo(s) + 6 F*", "steps": [{"step": "MoF6(g) → MoF6*", "rev-vdW-DF2": [-2.59, 0.0, 3.7, 3.7, 3.7], "r²SCAN+rVV10": [-3.37, 0.0, 3.7, 3.7, 3.7], "optB88-vdW": [-2.81, 0.0, 3.7, 3.7, 3.7], "RPBE": [-1.46, 0.0, 3.7, 3.7, 3.7]}, {"step": "MoF6* → MoF5* + F*", "rev-vdW-DF2": [-1.88, 6.2, 7.4, 8.3], "r²SCAN+rVV10": [-1.93, 0.56, 7.2, 8.2, 9.0], "optB88-vdW": [-1.82, 0.61, 6.7, 7.8, 8.6], "RPBE": [-1.62, 0.3, 10.0, 10.5, 10.9], "bonds_at_the_saddle": "Mo–F 3.35 Å", "log10_prefactor": 13.1}, {"step": "MoF5* → MoF4* + F*, with no saddle by assumption", "note": "Many starts of MoF5* fell apart as they relaxed on the learned potential PET-MAD, so the simulation lets it split and rejoin with no saddle, beside any path that has one. DFT didn't test that.", "reaction_energy_eV": {"r²SCAN+rVV10": -0.6, "optB88-vdW": -0.64, "RPBE": -0.44}}, {"step": "MoF4* → MoF3* + F*", "rev-vdW-DF2": [-0.1, 0.51, 7.5, 8.5, 9.1], "r²SCAN+rVV10": [-0.07, 0.53, 7.3, 8.3, 9.0], "optB88-vdW": [-0.1, 0.49, 7.7, 8.6, 9.3], "RPBE": [-0.23, 0.56, 7.0, 8.0, 8.7], "bonds_at_the_saddle": "Mo–F 2.97 Å", "log10_prefactor": 12.9}, {"step": "MoF3* → MoF2* + F*", "rev-vdW-DF2": [-0.44, 0.35, 9.0, 9.7, 10.1], "r²SCAN+rVV10": [-0.51, 0.34, 9.2, 9.8, 10.2], "optB88-vdW": [-0.47, 0.33, 9.2, 9.8, 10.3], "RPBE": [-0.25, 0.53, 7.1, 8.1, 8.8], "bonds_at_the_saddle": "Mo–F 2.26 Å", "log10_prefactor": 12.8}, {"step": "MoF2* → MoF* + F*", "rev-vdW-DF2": [0.3, 0.93, 4.0, 5.7, 6.9], "r²SCAN+rVV10": [0.25, 0.94, 3.9, 5.6, 6.8], "optB88-vdW": [0.3, 0.93, 4.0, 5.7, 7.0], "RPBE": [0.15, 0.79, 5.5, 6.9, 8.0], "bonds_at_the_saddle": "Mo–F 2.29 Å", "log10_prefactor": 13.9}, {"step": "MoF* → Mo* + F*", "rev-vdW-DF2": [0.16, 0.58, 6.5, 7.6, 8.3], "r²SCAN+rVV10": [0.12, 0.62, 6.1, 7.2, 8.0], "optB88-vdW": [0.13, 0.55, 6.8, 7.8, 8.5], "RPBE": [0.41, 0.72, 5.0, 6.3, 7.3], "bonds_at_the_saddle": "Mo–F 2.80 Å", "log10_prefactor": 12.7}, {"step": "Mo* → Mo(s)", "reaction_energy_eV": {"rev-vdW-DF2": -1.12, "r²SCAN+rVV10": -1.18, "optB88-vdW": -1.03, "RPBE": -0.99}}]}, {"dose": "Zn(C2H5)2", "sum": "6 Zn(C2H5)2(g) + 6 F* → 6 Zn(C2H5)F(g) + 6 C2H4(g) + 3 H2(g)", "steps": [{"step": "Zn(C2H5)2(g) → Zn(C2H5)2*", "times": "6", "rev-vdW-DF2": [-1.69, 0.0, 4.9, 4.8, 4.8], "r²SCAN+rVV10": [-2.01, 0.0, 4.9, 4.8, 4.8], "optB88-vdW": [-1.71, 0.0, 4.9, 4.8, 4.8], "RPBE": [-0.44, 0.0, 4.9, 4.8, 4.5]}, {"step": "Zn(C2H5)2* → Zn(C2H5)* + C2H5*", "times": "6", "rev-vdW-DF2": [-0.85, 0.04, 12.4, 12.4, 12.4], "r²SCAN+rVV10": [-0.85, 0.09, 11.8, 12.0, 12.1], "optB88-vdW": [-0.76, 0.01, 12.6, 12.6, 12.6], "RPBE": [-0.85, 0.0, 13.0, 13.1, 13.1], "bonds_at_the_saddle": "Zn–C 2.63 Å", "log10_prefactor": 12.7}, {"step": "Zn(C2H5)* + F* → Zn(C2H5)F*", "times": "6", "note": "Its lowest proposed path had no saddle. Any further barrier is the height of a pose on that path over the lowest one.", "rev-vdW-DF2": [0.42, 0.42, 7.7, 8.5, 9.0], "r²SCAN+rVV10": [0.39, 0.39, 8.0, 8.7, 9.2], "optB88-vdW": [0.48, 0.48, 7.1, 7.9, 8.6], "RPBE": [0.9, 0.9, 2.6, 4.2, 5.4], "log10_prefactor": 12.2}, {"step": "Zn(C2H5)F* → Zn(C2H5)F(g)", "times": "6", "rev-vdW-DF2": [1.83, 1.83, -2.1, 1.3, 3.6], "r²SCAN+rVV10": [2.2, 2.2, -6.1, -2.0, 0.8], "optB88-vdW": [1.84, 1.84, -2.2, 1.1, 3.5], "RPBE": [0.53, 0.53, 11.7, 12.6, 13.1], "log10_prefactor": 17.3}, {"step": "C2H5* → C2H4* + H*", "times": "6", "rev-vdW-DF2": [-0.55, 0.3, 10.9, 11.3, 11.5], "r²SCAN+rVV10": [-0.61, 0.33, 10.5, 11.0, 11.3], "optB88-vdW": [-0.51, 0.34, 10.5, 10.9, 11.3], "RPBE": [-0.42, 0.35, 10.3, 10.8, 11.1], "bonds_at_the_saddle": "C–H 1.54 Å", "log10_prefactor": 13.9}, {"step": "C2H4* → C2H4(g)", "times": "6", "rev-vdW-DF2": [1.79, 1.79, -2.3, 1.1, 3.4], "r²SCAN+rVV10": [2.04, 2.04, -4.9, -1.0, 1.6], "optB88-vdW": [1.66, 1.66, -0.9, 2.2, 4.4], "RPBE": [0.95, 0.95, 6.7, 8.5, 9.7], "log10_prefactor": 16.9}, {"step": "2 H* → H2*, with no saddle by assumption", "times": "3", "note": "Many starts of H2* fell apart as they relaxed on the learned potential PET-MAD, so the simulation lets it split and rejoin with no saddle, beside any path that has one. DFT didn't test that.", "reaction_energy_eV": {"rev-vdW-DF2": 1.01, "r²SCAN+rVV10": 1.13, "optB88-vdW": 0.99, "RPBE": 0.95}}, {"step": "H2* → H2(g)", "times": "3", "rev-vdW-DF2": [0.4, 0.4, 10.5, 11.1, 11.6], "r²SCAN+rVV10": [0.49, 0.49, 9.5, 10.3, 10.9], "optB88-vdW": [0.35, 0.35, 11.0, 11.6, 11.9], "RPBE": [0.21, 0.21, 12.6, 12.8, 13.0], "log10_prefactor": 14.7}]}]}, "competing_reactions": {"fastest_steps_of_each_reactant_and_ligand": {"MoF6*": [{"step": "MoF6* + Zn(C2H5)2* → Zn(C2H5)2F* + MoF5*", "note": "Its top isn't a converged saddle, but is held where a learned potential's was. In DFT further bonds parted beyond its top.", "rev-vdW-DF2": [-1.67, 0.12, 10.9, 11.2, 11.3], "r²SCAN+rVV10": [-1.71, 0.0, 12.2, 12.2, 12.2], "optB88-vdW": [-1.57, 0.07, 11.5, 11.7, 11.8], "RPBE": [-1.23, 0.08, 11.3, 11.5, 11.6], "log10_prefactor": 12.3}, {"step": "MoF6* + Zn* → MoF5* + ZnF*", "note": "Its top isn't a converged saddle, but is held where a learned potential's was. In DFT further bonds parted beyond its top.", "rev-vdW-DF2": [-1.56, 7.4, 8.6, 9.4], "r²SCAN+rVV10": [-1.55, 0.71, 6.6, 7.9, 8.8], "optB88-vdW": [-1.5, 0.57, 8.1, 9.2, 9.9], "RPBE": [-1.37, 0.35, 10.4, 11.0, 11.5], "log10_prefactor": 14.1}, {"step": "MoF6* → MoF5* + F*", "values": "as above"}, {"step": "MoF6* → MoF6(g)", "rev-vdW-DF2": [2.59, 2.59, -11.7, -7.1, -3.8], "r²SCAN+rVV10": [3.37, 3.37, -20.0, -13.9, -9.7], "optB88-vdW": [2.81, 2.81, -14.0, -8.9, -5.4], "RPBE": [1.46, 1.46, 0.3, 2.9, 4.6], "log10_prefactor": 15.7}], "Zn(C2H5)2*": [{"step": "Zn(C2H5)2* → Zn(C2H5)* + C2H5*", "values": "as above"}, {"step": "MoF6* + Zn(C2H5)2* → Zn(C2H5)2F* + MoF5*", "values": "as above"}, {"step": "Zn(C2H5)2* → Zn(C2H5)2(g)", "rev-vdW-DF2": [1.69, 1.69, -1.0, 2.0, 4.2], "r²SCAN+rVV10": [2.01, 2.01, -4.5, -0.8, 1.7], "optB88-vdW": [1.71, 1.71, -1.2, 1.9, 4.0], "RPBE": [0.44, 0.44, 12.2, 13.0, 13.1], "log10_prefactor": 16.9}], "C2H5*": [{"step": "C2H5* → C2H4* + H*", "values": "as above"}, {"step": "C2H5* → CH3CH* + H*", "rev-vdW-DF2": [-0.35, 0.59, 8.4, 9.3, 9.9], "r²SCAN+rVV10": [-0.38, 7.9, 8.9, 9.6], "optB88-vdW": [-0.32, 8.0, 8.9, 9.6], "RPBE": [-0.28, 8.0, 9.0, 9.6], "bonds_at_the_saddle": "C–H 1.62 Å", "log10_prefactor": 14.5}, {"step": "C2H5* → CH2* + CH3*", "rev-vdW-DF2": [-0.38, 1.25, 1.6, 3.8, 5.4], "r²SCAN+rVV10": [-0.49, 1.35, 0.5, 2.9, 4.6], "optB88-vdW": [-0.35, 1.22, 1.9, 4.1, 5.6], "RPBE": [-0.28, 1.26, 1.4, 3.7, 5.3], "bonds_at_the_saddle": "C–C 2.16 Å", "log10_prefactor": 14.8}]}, "the_precursor_alone": {"about": "One dose and purge of the precursor on the clean face at 400 °C, in rev-vdW-DF2's simulation.", "gases_given_off_less_taken_up_per_nm2": {"MoF6(g)": -2.5, "MoF5(g)": 0.13, "MoF4(g)": 0.0062}, "one_of_its_routes": "MoF6(g) → Mo(s) + 6 F*", "steps": [{"step": "MoF6(g) → MoF6*", "values": "as above"}, {"step": "MoF6* → MoF5* + F*", "values": "as above"}, {"step": "MoF5* → MoF4* + F*, with no saddle by assumption", "values": "as above"}, {"step": "MoF4* → MoF3* + F*", "values": "as above"}, {"step": "MoF3* → MoF2* + F*", "values": "as above"}, {"step": "MoF2* → MoF* + F*", "values": "as above"}, {"step": "MoF* → Mo* + F*", "values": "as above"}, {"step": "Mo* → Mo(s)", "values": "as above"}]}, "by_thermodynamics": {"about": "Each reactant's most favourable overall reaction by itself or with the film, whatever its rate, among the calculated solids and this network's gases, by rev-vdW-DF2's free energy at 300 °C.", "MoF6": "none", "Zn(C2H5)2": {"reaction": "8 Mo(s) + Zn(C2H5)2(g) → 4 Mo2C(s) + Zn(s) + 5 H2(g)", "electronic energy, and free energy at 200, 300 and 400 °C with each gas at 1 bar, in eV": {"rev-vdW-DF2": [-1.86, -4.88, -5.28, -5.71], "r²SCAN+rVV10": [-1.35, -4.37, -4.78, -5.2], "optB88-vdW": [-1.65, -4.67, -5.07, -5.5], "RPBE": [-0.22, -3.24, -3.64, -4.07]}, "agreement": "The functionals agree on the sign at 300 °C, where they differ by up to 1.64 eV, or 35% of its mean size."}}, "decomposition_in_the_gas": {"method": "Single points in Gaussian bases in our DFT code, on PBE0-D3(BJ) structures, for the single steps that a search with the learned potential OrbMol-v2 found likeliest. Saddles have transition-state theory's rates, and bonds that break without one a ceiling, from rejoining at every collision. The rates are for 10 Pa of the vapour in 100 Pa of N2, and are forward ones alone, so less is lost where the products rejoin. Surfaces, chains and routes of several steps aren't counted, and can be far faster. Against 5 measured rates of silanes' and aluminium alkyls' eliminations at high pressure, the rates were off by a mean factor of 18.1 in ωB97M-V, 19.8 in PBE0-D3(BJ) and 86.0 in r²SCAN-D4. As free-energy barriers, in ωB97M-V, 8 differences between them of over 0.2 eV (0.68 on average) were 29% off, and 100% had the right sign. So ωB97M-V missed our pass mark (tenfold, with differences under 50% off and 85% right in sign). No transition metal's rate was checked, nor the slowing at low pressure. These rates aren't in the simulation.", "MoF6": {"fastest_at_400_°C": "MoF6 → MoF5 + F", "log10 of a ceiling on the calculated channels' forward rate per second at 200, 300 and 400 °C": {"ωB97M-V": [-19.4, -12.8, -8.2], "PBE0-D3(BJ)": [-20.0, -13.2, -8.6], "r²SCAN-D4": [-26.0, -18.2, -12.8], "ωB97M(2)": [-21.4, -14.5, -9.6], "CCSD(T)": [-19.9, -13.2, -8.6]}}, "Zn(C2H5)2": {"fastest_at_400_°C": "Zn(C2H5)2 → Zn(C2H5) + C2H5", "doubts": ["The total lacks Zn(C2H5)2 → Zn(CH3CH) + C2H6, which has no rate but may be faster."], "log10 of a ceiling on the calculated channels' forward rate per second at 200, 300 and 400 °C": {"ωB97M-V": [-8.5, -4.7, -1.7], "PBE0-D3(BJ)": [-8.0, -4.0, -0.7], "r²SCAN-D4": [-6.4, -2.9, 0.0], "ωB97M(2)": [-8.7, -5.0, -2.1], "CCSD(T)": [-8.4, -4.7, -2.1]}}}}, "simulated_growth": {"about": "Simulated every 25 °C. Growth is the metal's atoms a nm² in the last cycle, and counts from 0.15. It's unlimited, as in chemical vapour deposition, if it's over 30 or if a dose of the precursor by itself still deposits over a quarter as much after 200 to 1,900 s of it, on the shared steps, which lack any traps or routes that this cycle's add. That deposit may then still be changing, by tenfold or more. What one reactant deposits otherwise is named at about that share, and etching is a net loss of the metal. Such rates assume an endless supply of gas. Self-limited growth needn't be saturated, since the cycle may clear the residues that stop a reactant by itself. A window is where growth is self-limited, the metal's share of the deposit is within 9 at.% of the film's, the precursor doesn't go on depositing with its residues, and no foreign solid is named. One is named only if it's favoured at the end of every dose (in unlimited growth, of the precursor's), among the elements and the incomplete set of compounds, nearly all binary, that were calculated. The face also has to hold over one atom a nm² of each of its foreign elements, even if only in whole ligands, so a solid may be favoured within a window too. Of several, the one that gains most for each of its atoms is named, though another may be more stable. Where the cycles swing, and no solid passes that test in all of them, one that passes it in over half of them is named. All four functionals put every checked deposition from a halide, a carbonyl or RuO4 too far uphill, by about half of its enthalpy's mean size, so a lack of growth, or etching, may be false even where they agree.", "doubt": "Zn leaves as fast as its vapour pressure in the model allows at 200 °C in r²SCAN+rVV10. That rate is an upper bound, and the pressure can be several powers of ten off, so any etching, onset or end of growth there is unsure.", "rev-vdW-DF2": {"outcomes": {"50 to 650 °C": "no growth of Mo, with solid C favoured"}, "°C": [100, 150, 200, 250, 300, 350, 400], "Mo in a cycle": [0, 0, 0, 0, 0, 0, 0], "Mo from the precursor alone": [0, 0, 0, 0, 0, 0, 0], "at_400_°C_where_the_cycles_give_no_growth": {"left_on_each_nm2": {"C2*": 6.7, "C*": 0.85}}}, "r²SCAN+rVV10": {"outcomes": {"50 °C": "no growth of Mo, with solid ZnF2 favoured", "75 to 650 °C": "no growth of Mo, with solid C favoured"}, "°C": [100, 150, 200, 250, 300, 350, 400], "Mo in a cycle": [0, 0, 0, 0, 0, 0, 0], "Zn in a cycle": [0, 0, -0.049, 0, 0, 0, 0], "Mo from the precursor alone": [0, 0, 0, 0, 0, 0, 0], "still_changing_in_the_last_cycle": "125 °C"}, "optB88-vdW": {"outcomes": {"50 to 650 °C": "no growth of Mo, with solid C favoured"}, "°C": [100, 150, 200, 250, 300, 350, 400], "Mo in a cycle": [0, 0, 0, 0, 0, 0, 0], "Mo from the precursor alone": [0, 0, 0, 0, 0, 0, 0], "earlier_cycles_that_did_grow_where_the_last_doesn't,_if_ten_or_more": {"50 °C": 15}, "at_400_°C_where_the_cycles_give_no_growth": {"left_on_each_nm2": {"C2*": 6.6, "C*": 1.0, "Zn(C2H5)*": 0.2}}}, "RPBE": {"outcomes": {"50 to 100 °C": "no growth of Mo, with solid C favoured", "125 to 225 °C": "no growth of Mo", "250 to 400 °C": "no growth of Mo, with solid MoF3 favoured", "425 °C": "no growth of Mo", "450 to 650 °C": "no growth of Mo, with solid C favoured"}, "°C": [100, 150, 200, 250, 300, 350, 400], "Mo in a cycle": [0, 0, 0, 0, 0, 0, 0], "Mo from the precursor alone": [0, 0, 0, 0, 0, 0, 0]}, "rev-vdW-DF2, if every adsorbate crowds every other": {"50 to 125 °C": "no growth of Mo", "150 to 400 °C": "no growth of Mo, with solid MoF3 favoured", "425 to 650 °C": "no growth of Mo"}, "rev-vdW-DF2, if a metal atom can join or leave the film with one halogen, as at a kink": {"50 to 650 °C": "no growth of Mo, with solid C favoured"}}, "one_simulated_cycle": {"about": "Cycle 100 of rev-vdW-DF2's simulation at 400 °C, on each nm². Only the largest amounts are given.", "doses": [{"dose": "MoF6", "gases_given_off_less_taken_up": {}, "left_after_its_purge": {"C2*": 6.7, "C*": 0.85}}, {"dose": "Zn(C2H5)2", "gases_given_off_less_taken_up": {"Zn(g)": 0.021, "C2H6(g)": 0.021, "C2H4(g)": 0.02, "Zn(C2H5)2(g)": -0.02}, "left_after_its_purge": {"C2*": 6.7, "C*": 0.85}}]}, "simulated_window_up_to_400_°C": {"rev-vdW-DF2": "none", "r²SCAN+rVV10": "none", "optB88-vdW": "none", "RPBE": "none", "agreement": "No functional has one.", "rev-vdW-DF2, if every adsorbate crowds every other": "none", "rev-vdW-DF2, if the steps whose tops weren't found have no barrier": "none", "rev-vdW-DF2, if a metal atom can join or leave the film with one halogen, as at a kink": "none"}}